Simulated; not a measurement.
{"formula": "Rb2ZnH4", "space_group": "Pnma", "property": "electric field gradients and quadrupole couplings", "method": {"name": "r²SCAN", "program": "dft", "known_error": "In our tests on 74 crystals, 83 quadrupole couplings of various elements lay typically 10% from the measured ones, and within 25% four times in five, though small ones can be far off."}, "notes": ["The gradients are for atoms at rest. Vzz is the tensor's principal value of largest size. A coupling is the size of eQVzz/h, for the isotope's tabulated quadrupole moment Q (Stone, IAEA, INDC(NDS)-0833, 2021). A site's number counts its element's sites in the structure's order.", "Our tests had no ²H.", "The remaining notes are on the crystal's structure and ground state.", "The gap in r²SCAN is typically 20 to 30% too narrow, by our tests."], "values": {"sites": {"Rb1": {"Vzz_1e21_V_per_m2": -1.1, "asymmetry": 0.15, "isotope": "87Rb", "quadrupole_coupling_size_MHz": 3.55, "highest_NQR_line_MHz": 1.78}, "Rb2": {"Vzz_1e21_V_per_m2": 1.38, "asymmetry": 0.05, "isotope": "87Rb", "quadrupole_coupling_size_MHz": 4.44, "highest_NQR_line_MHz": 2.22}, "Zn": {"Vzz_1e21_V_per_m2": 0.69, "asymmetry": 0.54, "Vzz_axis": "at 61° to the line to its nearest atom, an H", "isotope": "67Zn", "quadrupole_coupling_size_MHz": 2.04, "highest_NQR_line_MHz": 0.582}, "H1": {"Vzz_1e21_V_per_m2": 0.69, "asymmetry": 0.02, "isotope": "2H", "quadrupole_coupling_size_MHz": 0.048, "highest_NQR_line_MHz": 0.036}, "H2": {"Vzz_1e21_V_per_m2": 0.72, "asymmetry": 0.02, "isotope": "2H", "quadrupole_coupling_size_MHz": 0.05, "highest_NQR_line_MHz": 0.038}, "H3": {"Vzz_1e21_V_per_m2": 0.72, "asymmetry": 0.04, "isotope": "2H", "quadrupole_coupling_size_MHz": 0.05, "highest_NQR_line_MHz": 0.038}}}, "structure": {"cell": {"a": 8.142, "b": 5.997, "c": 10.55}, "sites": [["Rb", "4c", 0.0172, 0.25, 0.185], ["Rb", "4c", 0.3407, 0.25, 0.9045], ["Zn", "4c", 0.2578, 0.25, 0.5825], ["H", "4c", 0.1949, 0.25, 0.4337], ["H", "4c", 0.459, 0.25, 0.5937], ["H", "8d", 0.1835, 0.0261, 0.652]], "relaxed_in": "r²SCAN", "starting_structure": "a calculated one from the Materials Project"}, "ground_state": {"method": "r²SCAN", "program": "dft", "energy_above_hull_meV_per_atom": 0, "magnetic_order": "none"}, "run_times": {"this_property": ["r²SCAN single point with electric field gradients (28 atoms, 80 k-points): 6 s on 16 vCPUs (AMD EPYC)."]}}